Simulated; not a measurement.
{"formula": "RbPrHP3O10", "space_group": "P-1", "property": "relaxed structure and formation energy", "method": {"name": "r²SCAN", "program": "our DFT code", "known_error": "On compounds of trivalent lanthanides with 4f in the core in our tests, it missed measured volumes by 1.5% and five formation enthalpies by 0.1 eV per atom on average. Its competing phases and elements may have used any of our builds. Put on one zero, their energies agreed within 0.13 meV per atom in nine of ten, but about one magnetic run in fifty ended in another state."}, "notes": ["The hull is built from a list of measured and predicted phases of these elements, in the same method. Most of those were relaxed by a learned potential and then loosely by DFT, which in a few left the potential's cell as it was.", "A label such as P1 counts that element's sites, in the structure's order.", "The relaxed crystal is itself among the listed phases, one from the Materials Project.", "Pr is calculated as trivalent, with its 4f electrons held in the core, so their moment and levels are left out. Its PAW file is pslibrary's, regenerated with an added f projector that was set by agreement with VASP.", "Holding 4f in the core leaves false steps in formation energy from one lanthanide to the next. In our tests against measurement, and relative to La₂O₃, the sesquioxides in plain r²SCAN are bound too weakly by 0.4 eV for each Pr, 0.25 for Nd and 0.1 for Sm, and too strongly by up to 0.1 for Tb to Er and 0.2 for Tm. Gd's and Lu's, with 4f in the valence, are 0.15 and 0.2 too weak on that scale. The steps are smaller in alloys. The energy above the hull mostly cancels these steps. A frozen 4f shell overstates the lanthanides' contraction. In our r²SCAN tests against measured cells, insulators' volumes were typically 2% too large with Pr or Nd and 1 to 2% too small with Dy to Tm, against 0.5% too large with Y, La or Lu. Pr's filled 4f level can really lie above the anions' bands, and narrow the gap greatly. Pr₂O₃'s measured optical gap is 3.9 eV (quoted by Boust et al., arXiv:2110.00400), while in our test HSE06 gave 5.3 with Pr's 4f shell frozen.", "The gap in r²SCAN is usually too narrow, unless a real 4f level lies inside it."], "caution": "Some of these results are doubtful; see the notes after them.", "values": {"formation_energy_eV_per_atom": -2.6, "energy_above_hull_meV_per_atom": 0, "band_gap_eV": 6.24, "gap_is_direct": false, "least_direct_gap_eV": 6.31, "density_g_per_cm3": 3.57, "volume_Å3_per_atom": 13.97, "magnetic_order_without_4f_moments": "none", "dimensions_of_bonding": 3, "is_polar": false, "nearest_neighbours_Å": {"H–O": 1.02, "P–O": 1.49, "Pr–O": 2.42, "Rb–O": 2.85}, "neighbours": {"Rb": "10 O at 2.85 to 3.43 Å [1 more O at 3.81 Å]", "Pr": "8 O at 2.42 to 2.63 Å", "H": "1 O at 1.02 Å, facing 1 O at 1.55 Å (O–H···O 173°)", "P1, P2 and P3": "4 O at 1.49 to 1.63 Å", "O1, O3, O4 and O10": "1 P at 1.49 to 1.51 Å, 1 Pr at 2.42 to 2.47 Å and 1 Rb at 2.96 to 3.09 Å", "O2": "1 P at 1.54 Å, 2 Pr at 2.53 Å and 1 Rb at 3.18 Å", "O5": "2 P at 1.60 and 1.63 Å (127° apart)", "O6": "2 P at 1.59 and 1.62 Å (137° apart) and 1 Rb at 3.20 Å", "O7": "1 H at 1.02 Å, 1 P at 1.56 Å and 2 Rb at 3.40 and 3.42 Å", "O8": "1 P at 1.49 Å and 2 Rb at 2.85 and 3.43 Å", "O9": "1 P at 1.53 Å and 2 Pr at 2.44 and 2.63 Å"}, "shortest_distances_of_other_pairs_Å": {"Rb–P": 3.7}, "lowest_mixture_of_other_formulas": [{"formula": "PrP3O9", "space_group": "C222_1", "share_of_atoms": 0.325, "formation_energy_eV_per_atom": -2.706, "structure_is_from": "the Materials Project"}, {"formula": "RbPO3", "space_group": "P2_1/c", "share_of_atoms": 0.25, "formation_energy_eV_per_atom": -2.446, "structure_is_from": "the Materials Project"}, {"formula": "PrPO4", "space_group": "P2_1/c", "share_of_atoms": 0.225, "formation_energy_eV_per_atom": -3.246, "structure_is_from": "the Materials Project"}, {"formula": "RbH5P2O8", "space_group": "C2/c", "share_of_atoms": 0.2, "formation_energy_eV_per_atom": -1.796, "structure_is_from": "the Materials Project"}], "energy_above_that_mixture_meV_per_atom": -19}, "structure": {"cell": {"a": 7.102, "b": 7.826, "c": 8.687, "alpha": 74.23, "beta": 74.45, "gamma": 82.9}, "sites": [["Rb", "2i", 0.2042, 0.2102, 0.0268], ["Pr", "2i", 0.2281, 0.133, 0.5097], ["H", "2i", 0.3115, 0.6979, 0.0765], ["P", "2i", 0.1478, 0.5436, 0.6388], ["P", "2i", 0.3213, 0.8051, 0.3443], ["P", "2i", 0.3312, 0.7329, 0.8135], ["O", "2i", 0.0374, 0.3441, 0.3339], ["O", "2i", 0.1319, 0.9234, 0.3716], ["O", "2i", 0.1369, 0.3465, 0.676], ["O", "2i", 0.2021, 0.8947, 0.7621], ["O", "2i", 0.27, 0.6037, 0.4515], ["O", "2i", 0.2869, 0.573, 0.7449], ["O", "2i", 0.2596, 0.6453, 1.0022], ["O", "2i", 0.4039, 0.794, 0.1699], ["O", "2i", 0.4576, 0.8662, 0.4257], ["O", "2i", 0.4523, 0.2461, 0.2403]], "relaxed_in": "r²SCAN", "before_relaxation": {"source": "a calculated one from the Materials Project", "space_group": "P-1", "cell": {"a": 7.199, "b": 7.984, "c": 9.072, "alpha": 70.67, "beta": 73.19, "gamma": 82.67}, "sites": [["Rb", "2i", 0.2355, 0.1664, 0.0352], ["Pr", "2i", 0.2236, 0.1342, 0.5147], ["H", "2i", 0.1661, 0.5954, 0.0722], ["P", "2i", 0.1477, 0.5377, 0.6434], ["P", "2i", 0.3276, 0.8207, 0.3547], ["P", "2i", 0.3289, 0.7215, 0.8106], ["O", "2i", 0.0438, 0.3608, 0.3256], ["O", "2i", 0.1338, 0.9325, 0.3834], ["O", "2i", 0.142, 0.3392, 0.6788], ["O", "2i", 0.1913, 0.8812, 0.7721], ["O", "2i", 0.2721, 0.6126, 0.4593], ["O", "2i", 0.2761, 0.5617, 0.7542], ["O", "2i", 0.2949, 0.6269, 0.9995], ["O", "2i", 0.4172, 0.828, 0.1836], ["O", "2i", 0.4523, 0.8725, 0.4446], ["O", "2i", 0.4562, 0.2521, 0.2526]]}}, "notes_on_the_results": {"notes": ["DFT reaches this structure both by itself and after a learned potential has taken the relaxation's first steps. No distortion of lower symmetry was looked for, except any that an order of spins or orbitals brings, so the crystal may be unstable against one.", "Through its 8 O, Pr shares edges with 2 Pr and 1 P, and corners with 6 P. Through its 4 O, P1 shares corners with 2 Pr and 2 P (P–O–P 127 to 137°). Through its 4 O, P2 shares an edge with 1 Pr, and corners with 2 Pr and 1 P (P–O–P 127°). Through its 4 O, P3 shares corners with 2 Pr and 1 P (P–O–P 137°). That count leaves out Rb.", "The formation energy is relative to bcc Rb, double hcp Pr, H₂ molecules, black P (measured enthalpies usually start from red P or else from white P, which lies higher) and O₂ molecules.", "Learned potentials relaxed some other structures of this formula and put them higher, and DFT didn't calculate them, so one may still be lower.", "No moments survive from a start with parallel spins.", "The band gap is indirect, from the zone-boundary point k = (0, 0, 0.5) to Γ. The least direct gap lies at Γ. Here k is in the reciprocal axes of the conventional cell."]}, "run_times": {"relaxation_and_ground_state": ["The learned potential PET-OMat, first guess at the structure, which DFT may not use (32 atoms): 15 s on 4 vCPUs (AMD EPYC).", "Our DFT code, r²SCAN single point, 3 runs (32 atoms): from 14 s (24 k-points, spin-polarised) to 23 s (100 k-points) on 16 vCPUs (AMD EPYC), summing to 52 s.", "Our DFT code, r²SCAN relaxation, 2 runs (32 atoms): 22 s (24 k-points, 9 steps) and 22 s (12 k-points, 13 steps) on 16 vCPUs (AMD EPYC).", "Our DFT code, r²SCAN single point with band energies, 2 runs (32 atoms, 24 k-points): 11 s (bands at 14 k-points) and 23 s (bands at 104 k-points) on 16 vCPUs (AMD EPYC).", "Together these used 36 vCPU-minutes."]}}